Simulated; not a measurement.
{"formula": "BaMo3Te3", "space_group": "P6_3/m", "property": "shifts of the vibrations at Γ with pressure", "method": {"name": "harmonic modes at Γ, from force constants by displacements in r²SCAN+rVV10, in cells with 2% less and more volume, with the shape and atoms relaxed", "program": "The DFT code, with our own scripts for the modes and their slopes", "known_error": "In our only test on a metal, Sb, the slope was nearly twice the measured one, while in 14 insulators without moments, half of 62 measured slopes, all under 10 cm⁻¹ per GPa, were met within 0.4."}, "notes": ["A Grüneisen parameter is −d ln ν/d ln V, and a slope is that times the frequency over the bulk modulus, both at zero pressure and 0 K.", "In our tests, two codes' Grüneisen parameters differed by up to 0.15 for lines above 170 cm⁻¹, and mostly by up to 0.4 for those from 90 to 150, and none under 90 was compared. For a line near 90 cm⁻¹ that pressure softens fast, they were −5.9 and −4.4.", "In our tests on 20 non-magnetic metals in r²SCAN, 1.5 times the k-points along each axis changed the highest line's Grüneisen parameter by 3% or less in 18, and by 10 and 14% in the other two.", "The k-points can move a metal's low modes far: in our tests a denser mesh raised one by half in one metal, and made a large imaginary one real in another.", "The values leave out spin–orbit coupling."], "caution": "Some of these results are doubtful; see the notes after them.", "structure": {"cell": {"a": 9.567, "c": 4.581}, "sites": [["Ba", "2c", "1/3", "2/3", 0.25], ["Mo", "6h", 0.032, 0.1728, 0.25], ["Te", "6h", 0.374, 0.3077, 0.25]], "relaxed_in": "r²SCAN+rVV10", "starting_structure": "a calculated one from the Open Quantum Materials Database"}, "values": {"highest_mode_slope_cm-1_per_GPa": 1.5, "highest_mode_gruneisen_parameter": 0.29, "least_gruneisen_parameter_of_modes_from_50_cm-1": 0.29, "modes": [{"frequency_cm-1": 55, "symmetry": "Ag", "allowed_in": "Raman", "gruneisen_parameter": 3.3, "slope_cm-1_per_GPa": 3.5, "kinetic_energy_and_motion": "Te 83%, Mo 17%"}, {"frequency_cm-1": 63, "symmetry": "Bg", "allowed_in": "neither Raman nor infrared", "gruneisen_parameter": 1.9, "slope_cm-1_per_GPa": 2.2, "kinetic_energy_and_motion": "Ba 79%, Te 20%"}, {"frequency_cm-1": 70, "symmetry": "E2g", "allowed_in": "Raman", "gruneisen_parameter": 2.5, "slope_cm-1_per_GPa": 3.3, "kinetic_energy_and_motion": "Ba 85%"}, {"frequency_cm-1": 72, "symmetry": "E1u", "allowed_in": "infrared", "gruneisen_parameter": 2.4, "slope_cm-1_per_GPa": 3.3, "kinetic_energy_and_motion": "Ba 60%, Te 24%, Mo 16%"}, {"frequency_cm-1": 82, "symmetry": "Au", "allowed_in": "infrared", "gruneisen_parameter": 2.7, "slope_cm-1_per_GPa": 4.2, "kinetic_energy_and_motion": "Ba 81%, Mo 15%"}, {"frequency_cm-1": 91, "symmetry": "E1g", "allowed_in": "Raman", "gruneisen_parameter": 1.5, "slope_cm-1_per_GPa": 2.7, "kinetic_energy_and_motion": "Te 88%"}, {"frequency_cm-1": 96, "symmetry": "E2g", "allowed_in": "Raman", "gruneisen_parameter": 2.2, "slope_cm-1_per_GPa": 4.0, "kinetic_energy_and_motion": "Te 77%"}, {"frequency_cm-1": 98, "symmetry": "Bu", "allowed_in": "neither Raman nor infrared", "gruneisen_parameter": 1.1, "slope_cm-1_per_GPa": 2.0, "kinetic_energy_and_motion": "Te 99%"}, {"frequency_cm-1": 102, "symmetry": "E2u", "allowed_in": "neither Raman nor infrared", "gruneisen_parameter": 1.2, "slope_cm-1_per_GPa": 2.3, "kinetic_energy_and_motion": "Te 97%"}, {"frequency_cm-1": 104, "symmetry": "E1u", "allowed_in": "infrared", "gruneisen_parameter": 2.1, "slope_cm-1_per_GPa": 4.1, "kinetic_energy_and_motion": "Te 70%, Ba 22%"}, {"frequency_cm-1": 110, "symmetry": "E2g", "allowed_in": "Raman", "gruneisen_parameter": 1.2, "slope_cm-1_per_GPa": 2.6, "kinetic_energy_and_motion": "Te 86%"}, {"frequency_cm-1": 115, "symmetry": "Bg", "allowed_in": "neither Raman nor infrared", "gruneisen_parameter": 1.8, "slope_cm-1_per_GPa": 4.0, "kinetic_energy_and_motion": "Te 75%, Ba 21%"}, {"frequency_cm-1": 129, "symmetry": "Bu", "allowed_in": "neither Raman nor infrared", "gruneisen_parameter": 1.1, "slope_cm-1_per_GPa": 2.7, "kinetic_energy_and_motion": "Te 95%"}, {"frequency_cm-1": 145, "symmetry": "Ag", "allowed_in": "Raman", "gruneisen_parameter": 1.0, "slope_cm-1_per_GPa": 2.8, "kinetic_energy_and_motion": "Te 94%; stretches Mo–Te"}, {"frequency_cm-1": 148, "symmetry": "Au", "allowed_in": "infrared", "gruneisen_parameter": 1.2, "slope_cm-1_per_GPa": 3.4, "kinetic_energy_and_motion": "Mo 49%, Te 49%; stretches Mo–Te"}, {"frequency_cm-1": 163, "symmetry": "E1u", "allowed_in": "infrared", "gruneisen_parameter": 1.1, "slope_cm-1_per_GPa": 3.4, "kinetic_energy_and_motion": "Te 57%, Mo 42%; stretches Mo–Te"}, {"frequency_cm-1": 167, "symmetry": "Ag", "allowed_in": "Raman", "gruneisen_parameter": 0.9, "slope_cm-1_per_GPa": 3.0, "kinetic_energy_and_motion": "Mo 77%, Te 23%; stretches Mo–Te"}, {"frequency_cm-1": 195, "symmetry": "E2g", "allowed_in": "Raman", "gruneisen_parameter": 0.38, "slope_cm-1_per_GPa": 1.4, "kinetic_energy_and_motion": "Mo 84%, Te 15%"}, {"frequency_cm-1": 198, "symmetry": "E1g", "allowed_in": "Raman", "gruneisen_parameter": 0.72, "slope_cm-1_per_GPa": 2.7, "kinetic_energy_and_motion": "Mo 88%; stretches Mo–Te"}, {"frequency_cm-1": 199, "symmetry": "Bg", "allowed_in": "neither Raman nor infrared", "gruneisen_parameter": 0.76, "slope_cm-1_per_GPa": 2.9, "kinetic_energy_and_motion": "Mo 96%; stretches Mo–Te"}, {"frequency_cm-1": 222, "symmetry": "Bu", "allowed_in": "neither Raman nor infrared", "gruneisen_parameter": 0.65, "slope_cm-1_per_GPa": 2.8, "kinetic_energy_and_motion": "Mo 96%"}, {"frequency_cm-1": 235, "symmetry": "Bu", "allowed_in": "neither Raman nor infrared", "gruneisen_parameter": 1.0, "slope_cm-1_per_GPa": 4.5, "kinetic_energy_and_motion": "Mo 98%; stretches Mo–Te"}, {"frequency_cm-1": 243, "symmetry": "E2u", "allowed_in": "neither Raman nor infrared", "gruneisen_parameter": 0.67, "slope_cm-1_per_GPa": 3.1, "kinetic_energy_and_motion": "Mo 97%; stretches Mo–Te"}, {"frequency_cm-1": 248, "symmetry": "E1u", "allowed_in": "infrared", "gruneisen_parameter": 0.41, "slope_cm-1_per_GPa": 1.9, "kinetic_energy_and_motion": "Mo 98%; stretches Mo–Te"}, {"frequency_cm-1": 249, "symmetry": "E2g", "allowed_in": "Raman", "gruneisen_parameter": 0.77, "slope_cm-1_per_GPa": 3.7, "kinetic_energy_and_motion": "Mo 93%; stretches Mo–Te"}, {"frequency_cm-1": 263, "symmetry": "Ag", "allowed_in": "Raman", "gruneisen_parameter": 0.29, "slope_cm-1_per_GPa": 1.5, "kinetic_energy_and_motion": "Mo 100%"}], "bulk_modulus_GPa": 52, "percent_change_of_axes_for_1_percent_of_volume": {"a": 0.44, "c": 0.12}}, "ground_state": {"method": "r²SCAN+rVV10", "program": "dft", "energy_above_hull_meV_per_atom": 52, "magnetic_order": "none"}, "notes_on_the_results": {"notes": ["If it's really a metal, free electrons largely hide the infrared lines.", "A separate calculation of its harmonic spectrum, by frozen waves, found no imaginary mode at its own wavevectors."]}, "run_times": {"this_property": ["r²SCAN+rVV10 relaxation in a fixed cell, 5 runs (14 atoms, 297 k-points): from 11 s (1 step) to 26 s (4 steps) on 16 vCPUs (AMD EPYC), summing to 93 s.", "r²SCAN+rVV10 finite-difference Γ-point phonons with their ground state, 3 runs (14 atoms, 297 k-points): 11 min each on 16 vCPUs (AMD EPYC), summing to 33 min.", "Together these used 9.3 vCPU-hours."]}}